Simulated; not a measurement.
{"formula": "Sc2Ni2Zn", "space_group": "Immm", "property": "plasma frequency and Fermi velocity", "method": {"name": "r²SCAN", "program": "The DFT code and BoltzTraP2 26.3.1", "known_error": "In our tests on 28 metals, its plasma frequencies missed the measured ones by 13% in the median and were mostly too high, most of all in the magnets Fe and FeSn, at 1.7 and 2.6 times the measured."}, "notes": ["BoltzTraP2 interpolated the bands from 476 irreducible k-points. The sums over the Fermi surface are at 300 K, without spin–orbit coupling. The plasma frequency is Drude's, unscreened. All electrons are taken to have one mean free path λ, which isn't calculated. Correlations that make electrons heavier are left out."], "values": {"plasma_frequency_eV": 4.24, "rms_fermi_velocity_1e5_m_per_s": 4.27, "resistivity_times_mean_free_path_1e-16_ohm_m2": 12.5, "lowest_plasma_frequency_eV": 2.89, "highest_plasma_frequency_eV": 5.75, "resistivity_times_mean_free_path_along_best_axis_1e-16_ohm_m2": 7.56, "resistivity_times_mean_free_path_along_worst_axis_1e-16_ohm_m2": 23.1}, "structure": {"cell": {"a": 4.079, "b": 5.139, "c": 7.465}, "sites": [["Sc", "4i", 0, 0, 0.2959], ["Ni", "4g", 0, 0.2714, 0], ["Zn", "2b", 0, 0.5, 0.5]], "relaxed_in": "r²SCAN", "starting_structure": "a calculated one from the Open Quantum Materials Database"}, "ground_state": {"method": "r²SCAN", "program": "dft", "energy_above_hull_meV_per_atom": 0, "magnetic_order": "none"}, "notes_on_the_results": {"notes": ["The plasma frequency is 5.75 eV along a, 3.53 along c and 2.89 along b, with a root mean square of 4.24. On their own k-mesh, these sums have 0.59 states per eV and atom at the Fermi level.", "The resistivity times λ is 7.56 × 10⁻¹⁶ Ω m² along a, 15.4 along c and 23.1 along b, with a harmonic mean of 12.5."]}, "run_times": {"this_property": ["r²SCAN single point with band energies, 3 runs (5 atoms, 576 k-points): from 13 s (bands at 188 k-points) to 18 s (bands at 476 k-points) on 4 vCPUs (AMD EPYC), summing to 48 s.", "BoltzTraP2, band interpolation and Boltzmann transport, 2 runs (5 atoms, 4 bands): 4 s (188 irreducible k-points) and 4 s (476 irreducible k-points) on 4 vCPUs (AMD EPYC).", "Together these used 3.7 vCPU-minutes."]}}